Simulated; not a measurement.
{"fragment": "Al(N(CH3)3)", "formula": "AlC3H9N", "face": "D0₂₃-ZrAl₃(110)", "about": "Part of a network of reactions for the thermal atomic layer deposition of ZrAl3 on itself. The slab was cut from the crystal at rev-vdW-DF2's lattice (a = 4.007, c = 17.296 Å), and is 8.6 Å thick, with its lowest 57% of atoms held and Al outermost. In rev-vdW-DF2 it had the lowest surface energy of 26 endings of 5 low-index faces that aren't polar, each in its smallest cell, at chemical potentials midway between those of the film's equilibria with its two neighbouring solids. In rev-vdW-DF2's tests of this slab with Cl, CO and an adatom, a finer k-mesh than the energies' moved an energy of adsorption by up to 0.03 eV (1.9%), a wider cell (where the site was the same) by 0.01 eV (0.7%), and more held layers by 0.05 eV (3.6%), where the percentages are of those energies' mean size. The film is taken to be this form of the crystal, though it may grow in another, or be amorphous.", "method": "Plane-wave PAW DFT. rev-vdW-DF2 made the structures and vibrations, from starts that learned potentials proposed, and r²SCAN+rVV10, optB88-vdW and RPBE are single points on those structures. optB88-vdW is close kin to rev-vdW-DF2, so their agreement shows little, and RPBE has no dispersion, so it binds large fragments too weakly. A star marks what is adsorbed. Each fragment is alone in its cell on a clean face, where a film that grows is crowded and rough. Energies are electronic, with no zero-point energy unless they say so. The slab is Al66Zr18, with its lowest 48 atoms held, in a cell of 1.47 nm² by 27.5 Å, with a dipole correction. Its k-mesh is 2×2 shifted for structures and 3×3 shifted for energies, which are extrapolated from a Gaussian smearing of 0.2 eV. Each energy had a search for lower electronic states. rev-vdW-DF2's also tested for a magnet, and the other methods have spin only where it found one. Free molecules and solids were relaxed in rev-vdW-DF2 too, in cells and meshes of their own, and each method has one cutoff for them and the slab. Atoms count as bonded within 1.22 times the sum of their covalent radii plus 0.1 Å, and hollows of different stacking aren't told apart. Wavenumbers are with the slab held still, so by the reduced mass the stretch of a bond to one of its atoms is too low, by up to about half where that atom is much the lighter.", "search": "The learned potential PET-MAD relaxed 112 starts, which were made by docking it at random sites. It then tried 96 changes to the lowest. Another learned potential relaxed 144 more starts. DFT relaxed 5 of the proposed structures.", "known_errors": ["Against 9 binding energies of H, O and small molecules on Ru, Rh and Ir, derived from measurements, the mean absolute error was 0.33 eV (29% of the mean size) in rev-vdW-DF2, 0.49 (43%) in r²SCAN+rVV10, 0.33 (29%) in optB88-vdW and 0.29 (25%) in RPBE. In rev-vdW-DF2, all of them were too strong. RPBE's error is mostly that of NH₃ and two alkanes, which it binds too weakly or not at all. In rev-vdW-DF2, 7 differences between them of over 0.2 eV (0.61 on average) were 25% off, and 100% had the right sign. So rev-vdW-DF2 missed our pass mark (0.2 eV and 25%, with differences under 50% off and 85% right in sign). Trends between faces are barely tested. No measured case had a halogen, a precursor or a large ligand, or was on Mo or a compound.", "In all 26 whole reactions that were checked against tabulated enthalpies (of metal halides, carbonyls and RuO₄), all four methods put the way from the gaseous precursor to the film too far uphill, by a mean 1.6 to 1.9 eV a molecule (47% to 57% of the mean size). Their spread doesn't show this error, and how it's shared among the steps is unknown.", "A random 75 early fragments were searched again, about three times as hard and from another seed. In rev-vdW-DF2 that found a state over 0.1 eV lower (3% of a mean formation energy) in 6 of them, by at most 0.8 eV. The larger ones among them had had about 50 to 65 starts on PET-MAD, where later ones have 112."], "formation_energy_eV": {"reaction": "Al(solid) + 3 CH4(g) + NH3(g) → Al(N(CH3)3)* + 3 H2(g)", "rev-vdW-DF2": 1.83, "r²SCAN+rVV10": 2.03, "optB88-vdW": 1.76, "RPBE": 2.95, "range": "1.19 eV, 56% of their mean size (0.27 eV without RPBE)", "signs": "agree"}, "in_rev-vdW-DF2": {"bonded": "Al to 5 Al", "bonds_to_the_slab_Å": {"Al1–Al(s)": [2.54, 2.71, 2.72, 2.85, 2.86]}, "own_bonds_Å": {"Al1–N6": 2.13, "C2–N6": 1.48, "N6–C7": 1.48, "N6–C11": 1.48}, "bader_charge_e": 0.29, "bader_charges_e": {"Al1": 0.37, "C2": 0.28, "N6": -1.13, "C7": 0.28, "C11": 0.28}, "work_function_eV": {"clean": 4.21, "with_it": 3.1}, "largest_move_of_a_slab_atom_Å": 0.52, "wavenumbers_cm-1": "38 39 54 100 115 170 214 240 249 290 296 330 410 412 467 787 980 983 1033 1074 1074 1203 1228 1229 1386 1387 1420 1425 1427 1429 1447 1448 1458 2918 2921 2926 3001 3003 3004 3028 3032 3033", "structure_Å": "Al1 0.00 0.00 0.90; C2 0.95 1.17 3.44; H3 1.93 0.79 3.13; H4 0.78 2.14 2.95; H5 0.93 1.30 4.54; N6 -0.10 0.21 3.02; C7 -1.43 0.73 3.43; H8 -2.21 0.03 3.11; H9 -1.61 1.70 2.94; H10 -1.47 0.85 4.53; C11 0.13 -1.11 3.66; H12 0.11 -1.01 4.76; H13 -0.65 -1.81 3.33; H14 1.11 -1.49 3.34; Al(s) -0.04 0.04 -1.63; Al(s) 0.55 -2.52 0.06; Al(s) 2.53 -0.50 0.07; Al(s) -0.60 2.55 -0.22; Al(s) -2.56 0.56 -0.23"}, "run_times": ["a search for a fragment's poses with the learned potential PET-MAD (98 atoms): 875 s on 16 vCPUs (Intel Xeon).", "relaxations with a learned potential, and not DFT (98 atoms): 21 s on one shared H100.", "rev-vdW-DF2 relaxation of a slab, 6 runs (84 to 98 atoms): 34 to 583 s each on 16 vCPUs (AMD EPYC, Intel Xeon).", "rev-vdW-DF2 single point on a slab, with a search for lower electronic states, 3 runs (84 to 98 atoms): 20 to 343 s each on 16 vCPUs (AMD EPYC).", "r²SCAN+rVV10 single point on a slab, with a search for lower electronic states, 2 runs (84 to 98 atoms): 112 to 301 s each on 16 vCPUs (AMD EPYC, Intel Xeon).", "optB88-vdW single point on a slab, with a search for lower electronic states, 2 runs (84 to 98 atoms): 52 to 71 s each on 16 vCPUs (AMD EPYC, Intel Xeon).", "RPBE single point on a slab, with a search for lower electronic states, 2 runs (84 to 98 atoms): 30 to 31 s each on 16 vCPUs (AMD EPYC).", "rev-vdW-DF2 force constants of an adsorbate by finite differences in the DFT code, 3 runs (98 atoms): 426 to 840 s each on 16 vCPUs (AMD EPYC, Intel Xeon)."]}